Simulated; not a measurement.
{"formula": "Mg7SiN6", "space_group": "Ibam", "property": "refractive index and optical absorption", "method": {"name": "r²SCAN by independent particles, moved to HSE06's gap, without excitons, local fields, phonons or spin–orbit coupling", "program": "dft", "known_error": "In our tests on 54 crystals with direct gaps over 1.2 eV, it missed the refractive index measured below the gap by 3% on average, while Abbe numbers were about a quarter too high, and absorption near the edge was often only half the measured."}, "notes": ["The onsets share the error of HSE06's gap. In our tests on 150 semiconductors to which it gave 1 to 4 eV, HSE06 missed the measured gap by 0.3 eV on average, and was up to about 1 eV too narrow in ionic ones.", "The remaining notes are on the crystal's structure and ground state.", "The gap in r²SCAN is typically 20 to 30% too narrow, by our tests."], "structure": {"cell": {"a": 5.448, "b": 10.198, "c": 11.398}, "sites": [["Mg", "4a", 0, 0, 0.25], ["Mg", "8j", 0.2174, 0.0427, 0], ["Mg", "16k", 0.1057, 0.2712, 0.1202], ["Si", "4b", 0.5, 0, 0.25], ["N", "8j", 0.1291, 0.8449, 0], ["N", "16k", 0.1938, 0.3945, 0.3279]], "relaxed_in": "r²SCAN", "starting_structure": "a calculated one from the Alexandria database"}, "values": {"refractive_index_at_long_wavelengths": 2.13, "electronic_permittivity": 4.54, "refractive_index_at_589_nm": 2.21, "refractive_index_at_589_nm_by_polarisation": {"along a": 2.21, "along b": 2.19, "along c": 2.23}, "birefringence_at_long_wavelengths": 0.028, "birefringence_at_589_nm": 0.04, "abbe_number": 17, "onset_of_direct_absorption_at_1_per_μm_eV": 3.05, "onset_above_band_gap_eV": 0.25, "onset_of_direct_absorption_at_10_per_μm_eV": 4.19, "direct_absorption_at_589_nm_per_μm": 0, "efficiency_of_an_ideal_solar_cell_0.5_μm_thick_by_direct_absorption_percent": 3.8}, "ground_state": {"method": "r²SCAN", "program": "dft", "energy_above_hull_meV_per_atom": 83, "magnetic_order": "none"}, "notes_on_the_results": {"notes": ["Every transition is moved up by 0.57 eV, which makes the least direct gap 2.97 eV, as in HSE06. The band gap in HSE06 is 2.80 eV, and without phonons nothing is absorbed between the two.", "The transition across r²SCAN's least direct gap, at Γ, is allowed: its Kane energy 2|p|²/m is 1.31 eV, as a mean over polarisations (3.9 along a, 0.00 along b and 0.00 along c). Another strong transition lies only 0.08 eV higher, and isn't counted.", "The polarisations' onsets lie close together: their spread, from where one reaches 1 per μm to where all do, is 0.07 eV.", "Up to 10 eV, the mean ε₂, smoothed, has peaks of 5.9 at 6.8 eV and 5.7 at 7.7 eV.", "Sunlight (AM1.5G) offers 3.1 mA/cm² above the band gap of 2.80 eV, of which a film 500 nm thick on a mirror, with no reflection at its front, absorbs 1.7 by direct transitions. With only the radiative loss of a perfect absorber with that gap, a film's efficiency would be 3.8%."]}, "run_times": {"this_property": ["HSE06 single point with band energies (28 atoms, 45 k-points, bands at 6 k-points): 42 s on 16 vCPUs (AMD EPYC).", "r²SCAN single point with independent-particle optics, 2 runs (28 atoms, 72 k-points): 25 s (1 k-point for the optics, 38 empty bands) and 11 min (74 empty bands) on 4 vCPUs (AMD EPYC).", "Together these used 57 vCPU-minutes."]}}